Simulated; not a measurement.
{"series": "Guests put into the same voids of amorphous Ir₄₅Ta₅₅, in which only the guest changes", "guest": "Pt", "host": "amorphous Ir₄₅Ta₅₅", "what": "One extra Pt atom, put in turn into each cell's roomiest void and the roomiest that lies 4.5 Å or more from that, and the lowest way that was found out of the place in which it comes to rest. That can be the site of a host atom, which it has pushed away. These are single hops, often uphill or with neighbours moving too, and not a path across the film.", "method": "Plane-wave PAW DFT in our DFT code, in neutral cells at the host's own lattice, with a Gaussian smearing of 0.1 eV and no vibrational terms. r²SCAN relaxed the atoms to about 0.025 eV/Å, and ran climbing-image elastic bands to 0.06, at the one k-point (¼, ¼, ¼) and without the program's default test that a top has only one unstable direction. Its energies are single points with a search for lower electronic states, on a shifted 2×2×2 mesh, with a smooth cutoff centred on 570 eV, and are extrapolated to no smearing. PBEsol and RPBE have the same structures, scaled to the host's volume in that functional, with no relaxation or search of their own, so a very low barrier can come out negative. They start from r²SCAN's state, or for a foreign guest from V to Ni afresh, with a moment on it.", "search": "The learned potential PET-MAD-S 1.6 let the guest fall, up to six times, to any lower state that it found within 2 Å or behind a barrier under 0.3 eV. It then pulled it in up to 16 directions until it rested in a well 2 Å or more away, and relaxed up to six of those paths. r²SCAN ran up to four of the lowest. From r²SCAN's start, another learned potential then made bands to up to 32 points around the guest, and r²SCAN ran up to three of the lowest. Where r²SCAN met a lower start, both searches proposed again from there, for up to six rounds in all. r²SCAN's lowest band from the last start that moves the guest 1.8 Å or more is given, with any that ends in a well preferred.", "definitions": "The solution energy is the cell's with the guest, less the host's and that of an atom of the guest's element. Where the host relaxed to a lower state once the guest was taken out, that state is the reference (host_settled_by_eV). The barrier is the path's top over its start, and the top over the element is the sum of those two. Any settling of the glass along the path counts in its top and end. An element's reference is its crystal, relaxed in each functional: face-centred cubic Pt. A rate is (kT/h) exp(−barrier/kT), with that prefactor assumed, for a guest that is already at the start. It ignores the hop back, and so is no rate of diffusion. Neighbours lie within 0.45 Å of the sum of the two covalent radii. Charges and volumes are Bader's, and are null where the program warned of unstable basins at or beside the guest, and for Be, whose charges proved erratic. Moments are Hirshfeld's, and in a host that is otherwise no magnet a small one on the cell alone may be an artefact. atoms_near lists those within 3.6 Å of the guest, by their x, y and z from it in Å. band is at the one k-point, and gives each image's distance of the guest from its start in Å, and its energy in eV. Of the other bands, an unfinished one was usually stopped as too high, so its top is no saddle, and one to no well ends under 0.05 eV below its top. band's_warnings are the program's own codes. estimated_change_at_a_relaxed_volume_eV comes from the pressures and the bulk modulus, and isn't included in any value.", "lab_check": "This missed its check. In 16 scored cases in glasses of metals alone, the main method's mean barrier was on average 48% from the measured activation energy of diffusion (Hahn et al., 1987; Dörner and Mehrer, 1991; Sharma et al., 1994; Faupel et al., 2003; Rigoni et al., 2024), and too low in all, where our mark was 20%. So these single hops' barriers and rates shouldn't be taken for those of long-range diffusion. Changes between guests in one glass were off by a mean of 0.18 eV, or 65% of their measured size, and 8 of the 8 over 0.3 eV had the right sign. Ag's mean barrier in CuZr was 32% over a doubtful measurement that we had set aside beforehand. No solution energy was checked.", "known_errors": "Sites differ, so in nitrides and carbides a case's mean solution energy has a standard error of about 0.24 eV (34% of its typical size), and its mean barrier one of 0.23 eV (18%). In other hosts those are 0.16 eV (26%) and 0.18 eV (16%). A missed path leaves a barrier too high, and a missed site leaves a solution energy too high and usually its barrier too low. A settling of the glass that no run exposed counts as binding, and leaves a solution energy too low. The later rounds of the search lowered the first round's top by over 0.1 eV in 161 of 791 voids. In 5% of hops the motion across the top is chiefly the host's, so the barrier of the guest's own step may differ. In 15 cases, a search twice as hard from another seed moved 90 solution energies by a mean of 0.24 eV (31% of their mean size): 22 down and 14 up by over 0.1 eV, and at worst by 2.0. It moved 88 barriers by a mean of 0.29 eV (22% of their mean size): 22 down and 24 up by over 0.1 eV, and at worst by 2.5. It moved those 15 cases' mean barriers by a mean of 0.16 eV (12% of their mean size). Going from the one k-point to the mesh moved 1309 barriers of voids and vacancies by a mean of 0.05 eV (5% of their mean size), and a 3×3×3 mesh then moved 16 voids' barriers by a mean of 0.02 eV (1% of their mean size). VASP's r²SCAN, on the same structures, differed from 23 barriers by a mean of 0.005 eV (0.5% of their mean size). The test of a top's order left 13 voids' barriers unchanged, 12 of them in metallic glasses. Three more, in trial cells of nitrides, gave no comparison, as the repeat found a lower start. No larger cell was tried.", "the_host": {"cells": "3 periodic cells with no surface, chosen from four or five for a low energy and no strong Bragg peak, though so small a cell can be partly ordered or demixed. Learned potentials quenched them from the melt (NEP89, under 1 GPa, at about 40 and 100 K/ps; PET-MAD-S 1.6 at about 70 K/ps). The learned PET-MAD-S 1.6 annealed each briefly and kept whichever of 630 or more local disturbances, swaps of unlike atoms among them, lowered it, and r²SCAN relaxed it to about zero stress. Such a glass can still settle further, and a deposited film can be more porous, less pure or crystalline.", "atoms_in_a_cell": {"Ir": 45, "Ta": 55}, "in_r²SCAN_without_spin": {"density_g_cm3": 18.39, "one_cell's_rough_bulk_modulus_GPa": 260, "states_at_the_Fermi_level_per_eV_and_atom": 0.63, "mean_Bader_charges_e": {"Ir": -1.43, "Ta": 1.17}}}, "over_the_voids": {"solution_energy_eV": {"count": 6, "mean": {"r²SCAN": -0.74, "PBEsol": -0.84, "RPBE": -0.72}, "r²SCAN's_range": [-1.28, -0.25], "r²SCAN's_standard_error": 0.17, "methods'_agreement_beyond_0.05_eV": {"on_each_member's_sign": {"agree": 6, "disagree": 0}, "on_each_pair's_order": {"agree": 11, "disagree": 0, "too_close_to_tell": 4}}}, "barrier_eV": {"count": 6, "mean": {"r²SCAN": 1.4, "PBEsol": 1.41, "RPBE": 1.32}, "r²SCAN's_range": [0.71, 2.24], "r²SCAN's_standard_error": 0.26, "methods'_agreement_beyond_0.05_eV": {"on_each_member's_sign": {"agree": 6, "disagree": 0}, "on_each_pair's_order": {"agree": 15, "disagree": 0}}}, "top_over_the_element_eV": {"count": 6, "mean": {"r²SCAN": 0.66, "PBEsol": 0.57}, "r²SCAN's_range": [0.96], "r²SCAN's_standard_error": 0.13, "methods'_agreement_beyond_0.05_eV": {"on_each_member's_sign": {"agree": 5, "disagree": 0, "too_close_to_tell": 1}, "on_each_pair's_order": {"agree": 11, "disagree": 1, "too_close_to_tell": 3}}}}, "voids": [{"cell": 1, "took_the_site_of_a_host_atom": "Ir", "solution_energy_eV": {"r²SCAN": -0.25, "RPBE": -0.22}, "barrier_eV": {"r²SCAN": 1.0, "PBEsol": 0.99, "RPBE": 0.91}, "top_over_the_element_eV": {"r²SCAN": 0.75, "PBEsol": 0.7, "RPBE": 0.69}, "end_over_start_eV": {"r²SCAN": 0.37, "PBEsol": 0.16, "RPBE": 0.34}, "log10_of_the_hop's_rate_per_s": {"100 °C": {"r²SCAN": -0.6, "PBEsol": -0.5, "RPBE": 0.6, "spread": 1.2}, "400 °C": {"r²SCAN": 5.7, "PBEsol": 5.7, "RPBE": 6.3, "spread": 0.6}}, "in_r²SCAN": {"start's_distance_from_the_void_Å": 1.4, "at_the_start": {"neighbours": {"Ir": {"count": 1, "shortest_Å": 2.66, "mean_Å": 2.66}, "Ta": {"count": 10, "shortest_Å": 2.5, "mean_Å": 2.93}}, "charge_e": -1.55, "volume_Å³": 21.1, "moment_μB": 0.0}, "host_atoms_displaced_over_1_Å_at_the_start": {"Ir": 1}, "rise_in_the_cell's_pressure_on_insertion_GPa": 2.15, "estimated_change_at_a_relaxed_volume_eV": {"solution_energy": -0.1, "barrier": -0.04}, "at_the_top": {"neighbours": {"Ir": {"count": 3, "shortest_Å": 2.51, "mean_Å": 2.62}, "Ta": {"count": 6, "shortest_Å": 2.55, "mean_Å": 2.72}}, "charge_e": -1.37, "volume_Å³": 18.8, "moment_μB": 0.0, "atoms_near": "Ir -2.05 1.29 -0.63; Ta -1.27 0.76 2.07; Ta 1.83 1.16 1.35; Ta 0.61 0.66 -2.41; Ir 1.79 -1.61 -0.93; Ta -0.46 -2.55 0.29; Ir 1.04 -1.33 2.21; Ta -1.78 -1.24 -2.00; Ta 0.29 3.08 -0.32; Ta -3.22 -1.55 0.42"}, "moving_most_across_the_top": "Ta, 2.6 Å from the guest", "at_the_end": {"neighbours": {"Ir": {"count": 4, "shortest_Å": 2.57, "mean_Å": 2.75}, "Ta": {"count": 6, "shortest_Å": 2.62, "mean_Å": 2.8}}, "charge_e": -1.2, "volume_Å³": 19.5, "moment_μB": 0.0}, "jump_Å": 2.11, "neighbours_left_behind": 5, "other_atoms_that_moved_over_1_Å": ["Ir 2.0", "Ta 1.8"], "band": [[0.0, 0.0], [0.4, 0.34], [1.0, 0.77], [1.2, 0.92], [1.4, 1.05], [1.8, 0.66], [2.1, 0.37]], "other_bands'_tops_eV": ["1.25", "1.25", "2.79 (unfinished)"], "moved_with_spin": false, "rise_in_the_cell's_pressure_from_start_to_top_GPa": 0.45}}, {"cell": 1, "solution_energy_eV": {"r²SCAN": -0.63, "PBEsol": -0.64, "RPBE": -0.58}, "end_over_start_eV": {"PBEsol": 0.43, "RPBE": 0.36}, "log10_of_the_hop's_rate_per_s": {"100 °C": {"r²SCAN": -7.6, "PBEsol": -9.0, "RPBE": -6.6, "spread": 2.4}, "400 °C": {"r²SCAN": 1.8, "PBEsol": 1.0, "RPBE": 2.3, "spread": 1.3}}, "in_r²SCAN": {"start's_distance_from_the_void_Å": 1.2, "at_the_start": {"neighbours": {"Ir": {"count": 4, "shortest_Å": 2.77, "mean_Å": 2.97}, "Ta": {"count": 7, "shortest_Å": 2.52, "mean_Å": 2.73}}, "charge_e": -1.4, "volume_Å³": 19.1, "moment_μB": 0.0, "atoms_near": "Ta 1.28 0.94 -1.96; Ta -0.10 -2.41 0.75; Ta 0.18 0.57 2.45; Ta -2.45 -0.25 0.80; Ir 0.06 -1.70 -2.18; Ir 0.93 2.64 0.45; Ta 2.67 0.84 0.64; Ta -1.81 0.30 -2.33; Ta 2.44 -1.65 -0.92; Ir -1.02 2.64 -1.36; Ir -1.56 2.29 1.50; Ir -2.33 -2.06 -1.07"}, "host_atoms_displaced_over_1_Å_at_the_start": {}, "rise_in_the_cell's_pressure_on_insertion_GPa": 2.03, "estimated_change_at_a_relaxed_volume_eV": {"solution_energy": -0.09, "barrier": -0.09}, "at_the_top": {"neighbours": {"Ir": {"count": 3, "shortest_Å": 2.66, "mean_Å": 2.82}, "Ta": {"count": 7, "shortest_Å": 2.52, "mean_Å": 2.78}}, "charge_e": -1.44, "volume_Å³": 20.0, "moment_μB": 0.0, "atoms_near": "Ta 1.06 2.08 -0.94; Ta 0.55 -1.23 -2.16; Ta -1.81 1.31 1.24; Ta 1.64 -1.70 1.11; Ta -2.10 -1.53 -0.53; Ir 0.51 0.51 2.55; Ir -0.92 -1.80 2.01; Ir 2.80 -0.26 -0.90; Ta -0.94 1.36 -2.82; Ta 2.68 1.43 1.39; Ir -1.07 3.30 -0.65"}, "moving_most_across_the_top": "Ta, 2.5 Å from the guest", "at_the_end": {"neighbours": {"Ir": {"count": 3, "shortest_Å": 2.72, "mean_Å": 2.75}, "Ta": {"count": 7, "shortest_Å": 2.58, "mean_Å": 2.8}}, "charge_e": -1.38, "volume_Å³": 20.2, "moment_μB": 0.0}, "jump_Å": 2.47, "neighbours_left_behind": 5, "other_atoms_that_moved_over_1_Å": ["Ta 1.7", "Ir 1.5", "Ta 1.1"], "band": [[0.0, 0.0], [0.4, 0.29], [1.1, 0.96], [1.7, 0.98], [2.1, 1.02], [2.4, 1.28], [2.4, 1.45], [2.4, 0.98], [2.5, 0.55], [2.5, 0.35], [2.5, 0.23]], "other_bands'_tops_eV": ["1.82", "1.39 (to no well)", "2.21 (unfinished)", "2.22 (unfinished)", "2.37 (unfinished)"], "moved_with_spin": false, "rise_in_the_cell's_pressure_from_start_to_top_GPa": 0.92}}, {"cell": 2, "solution_energy_eV": {"r²SCAN": -1.28, "PBEsol": -1.44, "RPBE": -1.26}, "barrier_eV": {"r²SCAN": 2.24, "PBEsol": 2.25, "RPBE": 2.12}, "top_over_the_element_eV": {"r²SCAN": 0.96, "PBEsol": 0.81, "RPBE": 0.86}, "end_over_start_eV": {"r²SCAN": 2.05, "PBEsol": 2.25, "RPBE": 2.01}, "log10_of_the_hop's_rate_per_s": {"100 °C": {"r²SCAN": -17.4, "PBEsol": -17.5, "RPBE": -15.7, "spread": 1.8}, "400 °C": {"r²SCAN": -3.6, "PBEsol": -3.7, "RPBE": -2.7, "spread": 1.0}}, "in_r²SCAN": {"start's_distance_from_the_void_Å": 0.3, "at_the_start": {"neighbours": {"Ir": {"count": 5, "shortest_Å": 2.57, "mean_Å": 2.71}, "Ta": {"count": 6, "shortest_Å": 2.56, "mean_Å": 2.82}}, "charge_e": -1.04, "volume_Å³": 18.2, "moment_μB": 0.0, "atoms_near": "Ta -0.42 -0.72 -2.42; Ir 1.51 2.08 0.07; Ir 2.51 -0.50 0.71; Ta -2.17 0.42 1.49; Ir -0.35 -1.30 2.34; Ir -1.67 -2.17 -0.06; Ta -0.88 2.45 -0.97; Ir -2.68 0.31 -0.97; Ta 0.94 -2.70 0.56; Ta 2.28 0.30 -1.87; Ta 0.90 0.98 2.76"}, "host_atoms_displaced_over_1_Å_at_the_start": {}, "rise_in_the_cell's_pressure_on_insertion_GPa": 1.8, "estimated_change_at_a_relaxed_volume_eV": {"solution_energy": -0.05, "barrier": -0.04}, "at_the_top": {"neighbours": {"Ir": {"count": 4, "shortest_Å": 2.57, "mean_Å": 2.75}, "Ta": {"count": 5, "shortest_Å": 2.46, "mean_Å": 2.76}}, "charge_e": -1.0, "volume_Å³": 18.6, "moment_μB": 0.0, "atoms_near": "Ta -1.95 -1.29 0.74; Ta -0.20 1.42 -2.05; Ir 2.29 0.78 -0.87; Ta 1.63 -0.21 2.03; Ta -0.03 2.70 0.64; Ir -0.75 0.93 2.50; Ir -2.04 -0.82 -1.75; Ir 0.30 -2.42 1.45; Ir -2.59 1.92 0.46; Ir 2.87 -1.80 -0.17; Ta 0.17 -1.84 -2.93"}, "moving_most_across_the_top": "the guest", "at_the_end": {"neighbours": {"Ir": {"count": 4, "shortest_Å": 2.51, "mean_Å": 2.76}, "Ta": {"count": 5, "shortest_Å": 2.48, "mean_Å": 2.62}}, "charge_e": -1.24, "volume_Å³": 18.7, "moment_μB": 0.0}, "jump_Å": 2.65, "neighbours_left_behind": 7, "other_atoms_that_moved_over_1_Å": [], "band": [[0.0, 0.0], [0.0, 0.06], [0.4, 0.57], [0.9, 1.66], [1.6, 2.24], [2.1, 2.19], [2.3, 2.22], [2.5, 2.15], [2.6, 2.07]], "other_bands'_tops_eV": ["2.26", "2.79", "1.90 (to no well)", "2.76 (unfinished)", "2.95 (unfinished)"], "moved_with_spin": false, "rise_in_the_cell's_pressure_from_start_to_top_GPa": 0.55}}, {"cell": 2, "took_the_site_of_a_host_atom": "Ir", "solution_energy_eV": {"r²SCAN": -1.24, "PBEsol": -1.42, "RPBE": -1.23}, "barrier_eV": {"r²SCAN": 2.07, "PBEsol": 2.13, "RPBE": 1.97}, "top_over_the_element_eV": {"r²SCAN": 0.83, "PBEsol": 0.71, "RPBE": 0.74}, "end_over_start_eV": {"PBEsol": 1.68}, "log10_of_the_hop's_rate_per_s": {"100 °C": {"r²SCAN": -15.1, "PBEsol": -15.9, "RPBE": -13.7, "spread": 2.2}, "400 °C": {"r²SCAN": -2.4, "PBEsol": -2.8, "RPBE": -1.6, "spread": 1.2}}, "in_r²SCAN": {"start's_distance_from_the_void_Å": 2.4, "at_the_start": {"neighbours": {"Ir": {"count": 3, "shortest_Å": 2.63, "mean_Å": 2.87}, "Ta": {"count": 8, "shortest_Å": 2.58, "mean_Å": 2.84}}, "charge_e": -1.5, "volume_Å³": 20.2, "moment_μB": 0.0, "atoms_near": "Ta -1.68 -0.90 1.75; Ir -0.79 0.07 -2.51; Ta 0.47 1.59 2.10; Ta 1.30 -1.51 -1.87; Ta 0.98 2.39 -0.97; Ir 0.40 -2.74 0.26; Ta -1.86 2.12 0.35; Ta 1.28 -1.32 2.18; Ta 2.88 0.41 0.58; Ir -3.18 0.11 -0.38; Ta -2.06 -2.47 -0.70; Ir 2.18 0.78 -2.62"}, "host_atoms_displaced_over_1_Å_at_the_start": {"Ir": 2}, "rise_in_the_cell's_pressure_on_insertion_GPa": 1.83, "estimated_change_at_a_relaxed_volume_eV": {"solution_energy": -0.05, "barrier": -0.09}, "at_the_top": {"neighbours": {"Ir": {"count": 1, "shortest_Å": 2.71, "mean_Å": 2.71}, "Ta": {"count": 8, "shortest_Å": 2.44, "mean_Å": 2.8}}, "charge_e": -1.67, "volume_Å³": 21.9, "moment_μB": 0.0, "atoms_near": "Ta 1.04 1.41 1.70; Ta -1.31 -1.56 -1.66; Ta 1.98 -0.76 -1.64; Ta -0.80 -1.17 2.31; Ir -0.19 0.75 -2.60; Ta -1.31 2.32 -0.81; Ta 0.78 -2.74 0.40; Ta 1.91 2.22 -0.96; Ta -1.81 1.58 2.10; Ir -1.90 -2.72 0.59"}, "moving_most_across_the_top": "the guest", "at_the_end": {"neighbours": {"Ir": {"count": 1, "shortest_Å": 2.77, "mean_Å": 2.77}, "Ta": {"count": 9, "shortest_Å": 2.5, "mean_Å": 2.85}}, "charge_e": -1.81, "volume_Å³": 22.2, "moment_μB": 0.0}, "jump_Å": 2.92, "neighbours_left_behind": 7, "other_atoms_that_moved_over_1_Å": ["Ta 1.5", "Ir 1.2"], "band": [[0.0, 0.0], [0.1, 0.05], [0.2, 0.21], [0.6, 0.62], [1.0, 1.0], [1.4, 1.42], [1.8, 1.78], [2.2, 2.16], [2.6, 1.92], [2.8, 1.68], [2.9, 1.56]], "other_bands'_tops_eV": ["2.67 (unfinished)", "2.92 (unfinished)", "4.02 (unfinished)", "4.05 (unfinished)"], "moved_with_spin": false, "rise_in_the_cell's_pressure_from_start_to_top_GPa": 1.01}}, {"cell": 3, "solution_energy_eV": {"r²SCAN": -0.44, "PBEsol": -0.61, "RPBE": -0.48}, "barrier_eV": {"r²SCAN": 0.71, "PBEsol": 0.63, "RPBE": 0.64}, "top_over_the_element_eV": {"PBEsol": 0.02, "RPBE": 0.16}, "end_over_start_eV": {"r²SCAN": 0.44, "PBEsol": 0.39, "RPBE": 0.43}, "log10_of_the_hop's_rate_per_s": {"100 °C": {"r²SCAN": 3.3, "PBEsol": 4.4, "RPBE": 4.2, "spread": 1.1}, "400 °C": {"r²SCAN": 7.9, "PBEsol": 8.5, "RPBE": 8.3, "spread": 0.6}}, "in_r²SCAN": {"start's_distance_from_the_void_Å": 0.8, "at_the_start": {"neighbours": {"Ir": {"count": 4, "shortest_Å": 2.62, "mean_Å": 2.7}, "Ta": {"count": 6, "shortest_Å": 2.61, "mean_Å": 2.88}}, "charge_e": -0.98, "volume_Å³": 19.1, "moment_μB": 0.0, "atoms_near": "Ta 2.35 0.60 0.94; Ir -0.31 -0.99 -2.40; Ir -2.19 1.49 -0.18; Ir 1.24 -2.37 -0.02; Ta 0.21 2.77 -0.01; Ir 0.62 -0.39 2.75; Ta -2.53 -1.24 -0.81; Ta -1.41 1.19 2.28; Ta -1.15 -2.06 1.79; Ta 2.36 -0.82 -1.84; Ir 2.27 1.94 -1.55"}, "host_atoms_displaced_over_1_Å_at_the_start": {"Ir": 2}, "rise_in_the_cell's_pressure_on_insertion_GPa": 2.34, "estimated_change_at_a_relaxed_volume_eV": {"solution_energy": -0.11, "barrier": 0.03}, "at_the_top": {"neighbours": {"Ir": {"count": 4, "shortest_Å": 2.55, "mean_Å": 2.7}, "Ta": {"count": 6, "shortest_Å": 2.56, "mean_Å": 2.85}}, "charge_e": -1.11, "volume_Å³": 19.0, "moment_μB": 0.0, "atoms_near": "Ir -0.57 -2.49 0.05; Ta 0.18 1.84 1.78; Ir 2.39 1.03 -0.02; Ta 0.95 0.28 -2.43; Ta -2.34 -0.47 -1.15; Ir -2.18 0.21 1.63; Ta 2.24 -1.80 -0.20; Ir -2.01 2.08 -0.34; Ta 1.76 -0.42 2.43; Ta 0.24 3.13 -1.19"}, "moving_most_across_the_top": "Ir, 5.7 Å from the guest", "at_the_end": {"neighbours": {"Ir": {"count": 4, "shortest_Å": 2.55, "mean_Å": 2.67}, "Ta": {"count": 6, "shortest_Å": 2.56, "mean_Å": 2.81}}, "charge_e": -1.14, "volume_Å³": 18.2, "moment_μB": 0.0}, "jump_Å": 2.5, "neighbours_left_behind": 5, "other_atoms_that_moved_over_1_Å": ["Ta 1.3", "Ir 1.1"], "band": [[0.0, 0.0], [0.1, 0.08], [0.8, 0.32], [1.2, 0.11], [1.5, 0.39], [1.9, 0.41], [1.8, 0.66], [2.1, 0.75], [2.3, 0.59], [2.5, 0.46]], "other_bands'_tops_eV": ["0.80 (to no well)", "1.65 (unfinished)", "2.25 (unfinished)"], "moved_with_spin": false, "rise_in_the_cell's_pressure_from_start_to_top_GPa": -0.38}}, {"cell": 3, "barrier_eV": {"PBEsol": 0.86, "RPBE": 0.84}, "end_over_start_eV": {"PBEsol": 0.68, "RPBE": 0.65}, "log10_of_the_hop's_rate_per_s": {"100 °C": {"r²SCAN": 0.9, "PBEsol": 1.2, "RPBE": 1.5, "spread": 0.6}, "400 °C": {"r²SCAN": 6.5, "PBEsol": 6.7, "RPBE": 6.8, "spread": 0.3}}, "in_r²SCAN": {"start's_distance_from_the_void_Å": 0.2, "at_the_start": {"neighbours": {"Ir": {"count": 4, "shortest_Å": 2.57, "mean_Å": 2.65}, "Ta": {"count": 5, "shortest_Å": 2.59, "mean_Å": 2.65}}, "charge_e": -1.25, "volume_Å³": 18.2, "moment_μB": 0.0}, "host_atoms_displaced_over_1_Å_at_the_start": {}, "rise_in_the_cell's_pressure_on_insertion_GPa": 2.34, "estimated_change_at_a_relaxed_volume_eV": {"solution_energy": -0.11, "barrier": 0.0}, "at_the_top": {"neighbours": {"Ir": {"count": 4, "shortest_Å": 2.6, "mean_Å": 2.69}, "Ta": {"count": 5, "shortest_Å": 2.57, "mean_Å": 2.74}}, "charge_e": -1.15, "volume_Å³": 19.1, "moment_μB": 0.0}, "moving_most_across_the_top": "the guest", "at_the_end": {"neighbours": {"Ir": {"count": 4, "shortest_Å": 2.59, "mean_Å": 2.7}, "Ta": {"count": 7, "shortest_Å": 2.5, "mean_Å": 2.9}}, "charge_e": -1.17, "volume_Å³": 18.5, "moment_μB": 0.0}, "jump_Å": 2.52, "neighbours_left_behind": 4, "other_atoms_that_moved_over_1_Å": [], "band": [[0.0, 0.0], [0.2, 0.13], [0.5, 0.3], [0.9, 0.43], [1.2, 0.34], [1.5, 0.67], [2.0, 0.93], [2.3, 0.76], [2.5, 0.68], [2.5, 0.66]], "other_bands'_tops_eV": ["0.93", "1.07", "1.62 (unfinished)", "1.73 (unfinished)", "1.79 (unfinished)"], "moved_with_spin": false, "rise_in_the_cell's_pressure_from_start_to_top_GPa": 0.04}}], "run_times": ["a search for paths on the learned potential PET-MAD-S 1.6 (101 atoms): 1,887 s on 16 vCPUs (Intel Xeon).", "r²SCAN relaxations and elastic bands in our DFT code, for a guest in a void, 12 runs (101 atoms): 52 to 165 s each on one H100.", "searches for saddles and their ends with a learned potential, and not DFT, 6 runs (101 atoms): 53 to 134 s each on one shared H100.", "searches for lower electronic states, and single points in r²SCAN, PBEsol and RPBE, in our DFT code, 7 runs (100 to 101 atoms): 60 to 185 s each on one H100.", "r²SCAN relaxation of an element's crystal in our DFT code (1 atoms): 10 s on 8 vCPUs (AMD EPYC).", "PBEsol relaxation of an element's crystal in our DFT code (1 atoms): 7 s on 8 vCPUs (AMD EPYC).", "RPBE relaxation of an element's crystal in our DFT code (1 atoms): 7 s on 8 vCPUs (AMD EPYC).", "searches for lower electronic states, and single points in r²SCAN, PBEsol and RPBE, in our DFT code, 2 runs (100 atoms): 58 to 59 s each on one H200."]}